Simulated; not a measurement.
{"formula": "Ho2MgSe4", "space_group": "Fd-3m", "property": "refractive index and optical absorption", "method": {"name": "r²SCAN+rVV10 by independent particles, moved to HSE06's gap, without excitons, local fields, phonons or spin–orbit coupling", "program": "our DFT code"}, "notes": ["The 4f electrons of Ho are held in the core, so every transition from or to them is missing, and the real crystal can absorb light below these onsets.", "The onsets share the error of HSE06's gap. In our tests on six semiconductors with 4f electrons in the core, HSE06's gap was narrower than the measured one, mostly an edge of absorption, by 0.35 eV on average and by up to 0.6.", "The remaining notes are on the crystal's structure and ground state.", "Ho is calculated as trivalent, with its 4f electrons held in the core, so their moment and levels are left out. Its PAW file is pslibrary's, regenerated with an added f projector that was set by agreement with VASP.", "The gap in r²SCAN+rVV10 is typically 20 to 30% too narrow, by our tests."], "caution": "Some of these results are doubtful; see the notes after them.", "structure": {"origin_choice": 2, "cell": {"a": 11.526}, "sites": [["Ho", "16c", 0, 0, 0], ["Mg", "8b", 0.375, 0.375, 0.375], ["Se", "32e", 0.2455, 0.2455, 0.2455]], "relaxed_in": "r²SCAN+rVV10", "starting_structure": "a calculated one from the Materials Project"}, "values": {"refractive_index_at_long_wavelengths": 2.4, "electronic_permittivity": 5.77, "refractive_index_at_589_nm": 2.57, "abbe_number": null, "onset_of_direct_absorption_at_1_per_μm_eV": 3.03, "onset_above_band_gap_eV": 0.89, "onset_of_direct_absorption_at_10_per_μm_eV": 3.46, "direct_absorption_at_589_nm_per_μm": 0, "efficiency_of_an_ideal_solar_cell_0.5_μm_thick_by_direct_absorption_percent": 4.7}, "ground_state": {"method": "r²SCAN+rVV10", "program": "our DFT code", "energy_above_hull_meV_per_atom": 6, "magnetic_order_without_4f_moments": "none"}, "notes_on_the_results": {"notes": ["Every transition is moved up by 0.38 eV, which makes the least direct gap 2.14 eV, as in HSE06. That is also its band gap.", "The transition across r²SCAN+rVV10's least direct gap, at Γ, is weak: its Kane energy 2|p|²/m is 0.13 eV, as a mean over polarisations. That is summed over the 3 transitions within about 0.03 eV of the lowest. The first transition at that point whose mean Kane energy is 1 eV or more lies 1.27 eV higher.", "Direct absorption that is under 1 per μm, but can still matter in a thick piece, begins at the least direct gap of 2.14 eV.", "Up to 9 eV, the mean ε₂, smoothed, has peaks of 8.6 at 4.1 eV and 10 at 7.1 eV.", "The index rises by 0.1531 from 656 to 486 nm, for an Abbe number of 10.3, which doesn't count, since the crystal absorbs at or near those wavelengths.", "Sunlight (AM1.5G) offers 11.7 mA/cm² above the band gap of 2.14 eV, of which a film 500 nm thick on a mirror, with no reflection at its front, absorbs 2.8. With only the radiative loss of a perfect absorber with that gap, a film's efficiency would be 4.7%.", "The remaining notes are on the crystal's structure and ground state.", "Learned potentials relaxed some other structures of this formula and put them higher, and DFT didn't calculate them, so one may still be lower."], "on_the_method": {"known_error": "We have no test with 4f electrons held in the core, and in our tests on 54 other crystals with direct gaps over 1.2 eV, it missed the refractive index measured below the gap by 3% on average."}}, "run_times": {"this_property": ["Our DFT code, HSE06 single point with band energies (14 atoms, 3×3×3 k-mesh, bands at 2 k-points): 60 s on 16 vCPUs (AMD EPYC).", "Our DFT code, r²SCAN+rVV10 single point with independent-particle optics, 2 runs (14 atoms, 4×4×4 k-mesh): 34 s (1 k-point for the optics, 46 empty bands) and 3.7 min (89 empty bands) on 4 vCPUs (AMD EPYC).", "Together these used 33 vCPU-minutes."]}}